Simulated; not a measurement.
{"formula": "NiGa2TeO6", "space_group": "C2/c", "property": "magnetic ordering temperature, exchange couplings and magnons", "method": {"name": "r²SCAN+U (U = 2.4 eV on Ni) fit to collinear orders' energies, with a classical Monte Carlo", "program": "The DFT code and UppASD 6.0.2", "known_error": "On oxides and fluorides with a U it was mostly too low, and came within a quarter of the measured ordering temperature for 7 of 9 in our first test but only 1 of 11 in a second, where it gave 0.1 to 2 times the measured one, and it was far too high for a ferromagnetic iodide."}, "notes": ["These values belong to the calculated collinear order, which may well not be the real one, and another order would have others.", "The couplings are from the energies of collinear orders, with the relaxed crystal held. 14 runs were made, in cells of up to 40 atoms. The k-meshes have 24 to 48 points.", "The model leaves out anisotropy, which can hold a collinear order against a small gain.", "The Curie–Weiss temperature is much rougher than an ordering temperature, and can have the wrong sign where couplings compete.", "A coupling's neighbours are the number of such pairs that an atom of its first site has, on average.", "With the same couplings, quantum spins S would have mean-field and Curie–Weiss temperatures (S + 1)/S times as large as these classical ones.", "With a U the couplings and magnons may still be too strong. Classical spins order too low, which can hide that in the temperature.", "The values leave out spin–orbit coupling.", "The remaining notes are on the crystal's structure and ground state.", "In our tests on oxides of divalent Mn or Ni, the gap in r²SCAN with a U was mostly too narrow, by up to 1.8 eV.", "r²SCAN+U can choose the wrong magnetic order, or give one to a crystal that really has none."], "caution": "Some of these results are doubtful; see the notes after them.", "values": {"neel_temperature_K": null, "mean_field_temperature_K": null, "curie_weiss_temperature_K": 0.17, "model_keeps_the_order": false, "magnon_bandwidth_meV": null, "mean_spins_with_what_they_induce_μB": {"Ni": 2.0}, "chief_couplings": [{"pair": "Ni–Ni", "distance_Å": 3.14, "neighbours": 2, "spins": "half opposed", "J_meV": 0.86}, {"pair": "Ni–Ni", "distance_Å": 5.47, "neighbours": 2, "spins": "opposed", "J_meV": -0.56}, {"pair": "Ni–Ni", "distance_Å": 5.98, "neighbours": 2, "spins": "opposed", "J_meV": -0.17}, {"pair": "Ni–Ni", "distance_Å": 6.95, "neighbours": 2, "spins": "parallel", "J_meV": -0.11}]}, "structure": {"cell": {"a": 10.397, "b": 8.547, "c": 5.471, "beta": 102.75}, "sites": [["Ni", "4e", 0, 0.0897, 0.25], ["Ga", "8f", 0.2136, 0.4002, 0.2669], ["Te", "4e", 0, 0.7159, 0.25], ["O", "8f", 0.0991, 0.1067, 0.638], ["O", "8f", 0.1169, 0.2355, 0.1027], ["O", "8f", 0.1661, 0.4288, 0.5644]], "relaxed_in": "r²SCAN+U (U = 2.4 eV on Ni)", "starting_structure": "a calculated one from the Alexandria database"}, "ground_state": {"method": "r²SCAN+U", "program": "dft", "energy_above_hull_meV_per_atom": 57, "magnetic_order": "antiferromagnetic"}, "notes_on_the_results": {"notes": ["They are fitted to E = −Σ J e·e over pairs of unit vectors, so a positive J favours parallel spins. There are 5 couplings, out to 6.9 Å, which take in those of longer bonds. Of the couplings, 1 is too small to tell from none, and taken as none. The fit misses the energies by 0.08 meV per spin, where those energies span 2.4 meV per spin. So large a misfit could hide weak couplings that matter, so the results are rough.", "All of one atom's couplings add up to: Ni +1.24 meV. In such a sum each counts as positive where it favours this order. In the model, parallel spins lie 0.60 meV per spin above this order, with the structure held.", "Cooled in UppASD, the model ends in a spiral or canted state, 0.23 meV per spin below this order. That gain is 27.3% of the cooled state's energy. In that state the Ni–Ni pairs at 3.14 Å that are opposed in this order have a mean cosine of +0.48, and the Ni–Ni pairs at 5.47 Å that are opposed in this order have a mean cosine of −0.53.", "In a classical Monte Carlo (UppASD) the cooled state orders at 2.5 K, against 6.6 K in mean field. Since that state isn't the collinear order that was calculated, neither of its temperatures is given as a value."]}, "run_times": {"this_property": ["r²SCAN+U single point, 12 runs (40 atoms, 24 k-points, spin-polarised): 11 to 19 s each on 16 vCPUs (AMD EPYC), summing to 2.9 min.", "r²SCAN+U single point, 2 runs (20 atoms, 48 k-points, spin-polarised): 24 to 34 s each on 4 vCPUs (AMD EPYC).", "UppASD, classical Heisenberg Monte Carlo temperature scan with the model's ground state (4 spins and 16 couplings per cell, supercells of some thousands of spins): 73 s on 16 vCPUs (AMD EPYC).", "Together these used 70 vCPU-minutes."]}}